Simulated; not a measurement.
{"formula": "(NH4)3KCu2Cl8·4H2O", "space_group": "P-4", "property": "band gap", "method": {"name": "HSE06, without phonons or spin–orbit coupling", "program": "dft", "known_error": "In our tests on nine magnetic oxides of copper, HSE06's gap was always wider than the measured one, by 1.4 eV on average."}, "notes": ["The least direct gap is taken within one spin.", "Excitations within a partly filled d shell can absorb light far below this gap.", "The remaining notes are on the crystal's structure and ground state.", "r²SCAN+rVV10 can choose the wrong magnetic order, or give one to a crystal that really has none."], "structure": {"cell": {"a": 7.455, "c": 7.879}, "sites": [["K", "1a", 0, 0, 0], ["Cu", "2g", 0, 0.5, 0.2475], ["O", "2g", 0, 0.5, 0.0013], ["O", "2g", 0, 0.5, 0.4939], ["N", "1b", 0, 0, 0.5], ["N", "1c", 0.5, 0.5, 0], ["N", "1d", 0.5, 0.5, 0.5], ["H", "4h", 0.0783, 0.0811, 0.5752], ["H", "4h", 0.0752, 0.4244, 0.5664], ["H", "4h", 0.0762, 0.4252, 0.9289], ["H", "4h", 0.4176, 0.4229, 0.5753], ["H", "4h", 0.4185, 0.4221, 0.9248], ["Cl", "4h", 0.212, 0.2816, 0.2462], ["Cl", "4h", 0.2234, 0.2755, 0.7498]], "relaxed_in": "r²SCAN+rVV10", "starting_structure": "a calculated one from the Materials Project"}, "values": {"band_gap_eV": 3.5, "gap_type": "between opposite spins", "valence_top_at": "Γ", "conduction_bottom_at": "Γ", "least_direct_gap_eV": 3.89, "least_direct_gap_at": "Γ", "sizes_of_the_largest_moments_within_atomic_spheres_μB": {"Cu": 0.74}}, "ground_state": {"method": "r²SCAN+rVV10", "program": "dft", "energy_above_hull_meV_per_atom": 0, "band_gap_eV": 1.58, "magnetic_order": "ferromagnetic"}, "notes_on_the_results": {"notes": ["The valence top is in the majority spin, and the conduction bottom in the other."]}, "run_times": {"this_property": ["HSE06 single point with band energies (38 atoms, 3×3×3 k-mesh, bands at 6 k-points, spin-polarised): 1.7 min on 16 vCPUs (Intel Xeon)."]}}